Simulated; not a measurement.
{"formula": "C5H5BClNO2", "space_group": "P2_1/c", "property": "relaxed structure and formation energy", "method": {"name": "r²SCAN+rVV10", "program": "dft", "known_error": "On molecular and organic crystals with hydrogen in our tests, none with a Hubbard U, it put 14 formation energies 0.1 eV per atom below their measured enthalpies, and made volumes 5% too small, on average. Its competing phases and elements may have used any of our builds. Put on one zero, their energies agreed within 0.13 meV per atom in nine of ten, but about one magnetic run in fifty ended in another state."}, "notes": ["The hull is built from a list of measured and predicted phases of these elements, in the same method. Most of those were relaxed by a learned potential and then loosely by DFT, which in a few left the potential's cell as it was.", "The formation energy leaves out zero-point energy, which matters with so much hydrogen.", "The cohesive energy is relative to free atoms, and not to free molecules.", "An organic compound can lie far above the hull and still keep, since its bonds change only over high barriers.", "The groups are judged by their atoms' distances, and leave out bonds to metals.", "A label such as C1 counts that element's sites, in the structure's order.", "The formation energy is relative to graphite, H₂ molecules, α-rhombohedral B, O₂ molecules, N₂ molecules and Cl₂ molecules.", "Our list of phases has no other structure of this formula, so none was compared.", "In a crystal of molecules, the gap in r²SCAN+rVV10 was typically 35 to 45% narrower than by G₀W₀ in our tests."], "values": {"formation_energy_eV_per_atom": -0.515, "energy_above_hull_meV_per_atom": 311, "cohesive_energy_eV_per_atom": 5.07, "band_gap_eV": 4.12, "gap_is_direct": false, "least_direct_gap_eV": 4.15, "density_g_per_cm3": 1.64, "volume_Å3_per_atom": 10.63, "magnetic_order": "none", "covalent_groups_of_non_metals_per_formula_unit": {"C5H5BClNO2": 1}, "dimensions_of_bonding": 0, "is_polar": false, "nearest_neighbours_Å": {"H–O": 0.98, "C–H": 1.08, "C–N": 1.32, "B–O": 1.36, "C–C": 1.39, "C–Cl": 1.74}, "neighbours": {"C1 and C5": "1 H at 1.08 to 1.09 Å and 2 C at 1.39 to 1.40 Å (C–C–C 117 to 121°)", "C2": "1 N at 1.32 Å, 1 C at 1.39 Å (N–C–C 125°) and 1 Cl at 1.74 Å", "C3": "2 C at 1.39 and 1.40 Å (116° apart) and 1 B at 1.57 Å", "C4": "1 H at 1.09 Å, 1 N at 1.34 Å and 1 C at 1.39 Å (N–C–C 124°)", "H1, H3 and H4": "1 C at 1.08 to 1.09 Å", "H2": "1 O at 0.99 Å, facing 1 N at 1.77 Å (O–H···N 154°)", "H5": "1 O at 0.98 Å, facing 1 O at 1.73 Å (O–H···O 179°)", "B": "2 O at 1.36 and 1.37 Å (119° apart) and 1 C at 1.57 Å", "O1 and O2": "1 H at 0.98 to 0.99 Å and 1 B at 1.36 to 1.37 Å", "N": "2 C at 1.32 and 1.34 Å (117° apart)", "Cl": "1 C at 1.74 Å"}, "lowest_mixture_of_other_formulas": [{"formula": "NH4Cl", "space_group": "P-43m", "share_of_atoms": 0.4, "formation_energy_eV_per_atom": -0.706, "structure_is_from": "the Materials Project"}, {"formula": "C", "share_of_atoms": 0.333}, {"formula": "HBO2", "space_group": "P2_1/c", "share_of_atoms": 0.267, "formation_energy_eV_per_atom": -2.038, "structure_is_from": "the Materials Project"}], "energy_above_that_mixture_meV_per_atom": 311}, "measured": ["Measured at 120 K: a = 8.906 Å, b = 7.277 Å, c = 12.890 Å and β = 126.80° (Parry et al., The Journal of Organic Chemistry, 2002; COD 4022214). The relaxed volume is 4.6% smaller. In the measured cell, the relaxed fractional coordinates put every atom but H within 0.06 Å of its measured place, and every H within 0.25 Å. A measured place of H is often rough, above all where it was found with X-rays, which hardly see H and put it too near the atom that it is bonded to.", "Measured: volume 11.15 Å³/atom (120 K, diffraction)."], "structure": {"cell": {"a": 8.897, "b": 7.044, "c": 12.808, "beta": 127.35}, "sites": [["C", "4e", 0.0354, 0.2465, 0.0901], ["C", "4e", 0.125, 0.1818, 0.4548], ["C", "4e", 0.143, 0.6924, 0.5215], ["C", "4e", 0.1726, 0.7084, 0.6412], ["C", "4e", 0.174, 0.1915, 0.5801], ["H", "4e", 0.0687, 0.2399, 0.1868], ["H", "4e", 0.1696, 0.6491, 0.3185], ["H", "4e", 0.3081, 0.6702, 0.7323], ["H", "4e", 0.3138, 0.1513, 0.6654], ["H", "4e", 0.4447, -0.0018, 0.8831], ["B", "4e", 0.3021, 0.6112, 0.5158], ["O", "4e", 0.2814, 0.595, 0.4013], ["O", "4e", 0.4641, 0.549, 0.6293], ["N", "4e", 0.0424, 0.7286, 0.1541], ["Cl", "4e", 0.2924, 0.1, 0.4367]], "relaxed_in": "r²SCAN+rVV10", "before_relaxation": {"source": "a measured one from the Crystallography Open Database", "space_group": "P2_1/c", "cell": {"a": 8.906, "b": 7.277, "c": 12.89, "beta": 126.8}, "sites": [["C", "4e", 0.036, 0.2429, 0.0895], ["C", "4e", 0.1236, 0.1785, 0.4547], ["C", "4e", 0.1417, 0.6929, 0.5204], ["C", "4e", 0.1716, 0.7138, 0.639], ["C", "4e", 0.1729, 0.1931, 0.5788], ["H", "4e", 0.0605, 0.239, 0.1714], ["H", "4e", 0.188, 0.634, 0.34], ["H", "4e", 0.2884, 0.682, 0.7155], ["H", "4e", 0.2949, 0.159, 0.6512], ["H", "4e", 0.4644, 0.017, 0.8824], ["B", "4e", 0.3003, 0.6122, 0.5146], ["O", "4e", 0.2816, 0.5923, 0.4022], ["O", "4e", 0.4612, 0.5564, 0.6276], ["N", "4e", 0.0428, 0.7217, 0.1532], ["Cl", "4e", 0.2887, 0.0957, 0.4355]]}}, "notes_on_the_results": {"notes": ["DFT reaches this structure both by itself and after a learned potential has taken the relaxation's first steps. No distortion of lower symmetry was looked for, except any that an order of spins or orbitals brings, so the crystal may be unstable against one.", "The strongest bonds, judged by their lengths, form separate C₅H₅BO₂NCl groups, and the shortest contact between those is H–O at 1.73 Å. Between atoms other than H it is O–N at 2.70 Å.", "The relaxed crystal is itself among the listed phases, and the Materials Project or the COD lists a sample in its space group.", "No moments survive from a start with parallel spins.", "The band gap is indirect, from a point near k = (0.2, 0, 0.03) to a point near k = (0.5, 0.42, 0). The least direct gap lies at a point near k = (0.5, 0.33, 0). Here k is in the reciprocal axes of the conventional cell."]}, "run_times": {"relaxation_and_ground_state": ["The learned potential PET-MAD, first guess at the structure, which DFT may not use (60 atoms): 27 s on 4 vCPUs (AMD EPYC).", "r²SCAN+rVV10 single point, 2 runs (60 atoms, 18 k-points, spin-polarised): 15 to 30 s each on 16 vCPUs (Intel Xeon).", "r²SCAN+rVV10 relaxation, 5 runs (60 atoms): from 21 s (18 k-points, 2 steps) to 43 s (18 k-points, 13 steps) on 16 vCPUs (Intel Xeon), summing to 2.5 min.", "r²SCAN+rVV10 single point with band energies, 3 runs (60 atoms, 18 k-points): from 22 s (bands at 39 k-points) to 44 s (bands at 45 k-points) on 16 vCPUs (Intel Xeon), summing to 96 s.", "Together these used 79 vCPU-minutes."]}}